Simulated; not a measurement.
{"material": "Pbcn W₂C(010) on R-3m Bi(0001)", "family": "joints between two conductors", "design": {"substrate": "Bi", "film": "W2C", "fit": 1}, "method": "One abrupt interface between two stoichiometric slabs in vacuum, at 0 K, with the film strained to the substrate. Indices are on the axes of each space group's standard setting. Each crystal was relaxed beforehand in r²SCAN+rVV10 in VASP. The learned potential PET-MAD ranked its faces and endings, and with D3 chose the arrangement, and but for magnetic metals and some other magnets set the film's thinning and inner displacements and each slab's far face, which DFT holds as they are. r²SCAN+rVV10 in our DFT code (PAW, 480 eV, dipole correction) relaxed up to 6 Å on each side of the interface, and the same atoms of each slab alone, for up to three pairs of endings. The values are those of the pair with the highest work of separation less the cost of its two cuts, which is the potential's less what the bare slabs gain in DFT.", "check_against_measurements": {"summary": "The works were compared with published values for 30 pairs. The 6 pairs of solid elements, whose values rest on estimated surface energies, were 0.27 J/m² off (root mean square), but the 24 of a metal on a carbide, nitride or boride, mostly measured as liquid drops and then raised by 28% (the median by which the solid metals' calculated surface energies exceed their liquids' measured surface tensions), were 1.3 J/m² too high on average, and their differences hardly beat predicting none (1.15 against 1.26 J/m²). The work functions of 41 faces, nearly all of elements, were 0.31 eV off, and 0.11 eV too low on average. Works between other compounds, and the distance, are unchecked. About a fifth of the library was added after this comparison: most of its magnets, ordered alloys and semimetals, every crystal of over 24 atoms, and those with Pr, Nd or a noble gas.", "properties": {"work of separation": {"bar": "missed, with an error in a change of 1.18 J/m², against a bar of 0.45 and 1.44 for predicting no change", "least_change_taken_as_resolved": "1.45 J/m²"}, "contact potential": {"bar": "missed, with an error in a change of 0.41 eV, against a bar of 0.30 and 0.82 for predicting no change", "least_change_taken_as_resolved": "0.45 eV"}}}, "warnings": ["Nothing tests how far the two crystals would react in time, or whether this interface could be grown. Other faces, endings or oxygen contents can give very different values."], "caution": "Some of these results are doubtful; see the notes after them.", "substrate": {"formula": "Bi", "space_group": "R-3m", "lattice_lengths_A": [4.524, 4.524, 12.052], "face": "(0001)", "cells_in_the_ending": 1, "outer_planes_before_relaxing": "Bi, Bi at 1.6 Å", "bare_work_function_eV": 4.14}, "film": {"formula": "W2C", "space_group": "Pbcn", "lattice_lengths_A": [4.705, 6.063, 5.194], "face": "(010)", "cells_in_the_ending": 1, "outer_planes_before_relaxing": "W₂C, W₂C at 1.6 Å", "on_the_relaxed_bare_face": "each element's outermost atom lies at a depth of 0.0 Å for C and 0.3 Å for W", "note": "The lattice lengths are the unstrained crystal's, and the bare levels the strained film's.", "bare_work_function_eV": 4.82}, "fit": "3 cells of W₂C(010) on 4 of Bi(0001), with [100] along [1-210], in 70.9 Å² and 96 atoms; the film is strained by +0.6% and −3.9% in the plane and +2.0% along its normal", "values": {"work_of_separation_J_per_m2": 1.97, "shortest_distance_across_A": 2.53, "contact_potential_eV": 0.68}, "standard_errors": {}, "definitions": {"work_of_separation_J_per_m2": "The energy to part the interface into two relaxed slabs, with the film still strained.", "shortest_distance_across_A": "The shortest distance between an atom of the substrate and one of the film.", "contact_potential_eV": "The film's work function less the substrate's, on the bare faces that join."}, "search": ["the learned potential PET-MAD, with D3's dispersion, relaxed 32 placings of 2 pairs of endings, and has a work of separation of 2.01 J/m² for this one", "Bi ends, before relaxing and in one cell of its face, in Bi, Bi at 1.6 Å", "W₂C ends, before relaxing and in one cell of its face, in W₂C, W₂C at 1.6 Å"], "other_endings": ["in the same DFT with W₂C ending in W₂C, W₂C at 1.5 Å, which ranks 0.13 J/m² behind: contact potential +0.40 eV and work of separation 1.89 J/m², with a bare work function of 4.54 eV for W₂C and C–Bi nearest across (its joined cell's furthest atom, of Bi, moved 3.57 Å; less sure, for a rearranged joined cell and a slab that may have changed form)"], "bonding": "shortest distance across 2.53 Å (C–Bi, the film's atom first); contacts within 1.17 times their covalent radii and 0.7 Å of both atoms' shortest: C–Bi 1.4 per nm² at 2.53 Å, W–Bi 19.7 per nm² at 2.82–3.38 Å", "structure": {"cell_A": [[4.524, 0.0, 0.0], [0.0, 15.671, 0.0], [0.0, 0.0, 38.4]], "symbols": "Bi Bi Bi Bi Bi Bi Bi Bi Bi Bi Bi Bi Bi Bi Bi Bi Bi Bi Bi Bi Bi Bi Bi Bi C W W W W C C W W W W C C W W W W C C W W W W C C W W W W C C W W W W C C W W W W C C W W W W C C W W W W C C W W W W C C W W W W C C W W W W C", "substrate_atoms": 24, "positions_from_the_learned_potential_A": [[4.52, 2.62, 7.68], [2.25, 3.92, 9.28], [2.26, 1.3, 11.82], [4.51, 2.6, 13.44], [1.96, 1.28, 15.85], [4.34, 1.95, 17.92], [2.26, 6.53, 7.68], [4.52, 7.84, 9.28], [4.52, 5.22, 11.82], [2.26, 6.55, 13.43], [2.44, 4.44, 17.27], [0.26, 6.6, 17.92], [4.52, 10.45, 7.68], [2.25, 11.76, 9.28], [2.26, 9.14, 11.82], [0.01, 10.49, 13.48], [2.79, 9.19, 17.61], [0.25, 11.9, 17.98], [2.26, 14.37, 7.68], [4.52, 0.01, 9.28], [4.52, 13.06, 11.82], [2.25, 14.35, 13.45], [2.38, 11.58, 15.63], [2.77, 14.55, 17.61], [1.77, 15.38, 30.72], [0.8, 1.42, 30.45], [2.74, 3.21, 30.44], [0.66, 14.49, 29.04], [2.88, 0.59, 29.04], [4.03, 2.32, 29.05], [4.03, 15.38, 27.51], [2.88, 3.2, 27.5], [0.67, 1.44, 27.5], [2.93, 0.58, 25.96], [0.61, 14.5, 25.96], [1.77, 2.32, 25.94], [1.77, 15.38, 24.44], [0.62, 1.44, 24.42], [2.93, 3.2, 24.42], [0.68, 14.5, 22.85], [2.87, 0.59, 22.87], [4.04, 2.33, 22.88], [4.04, 15.37, 21.32], [2.87, 3.2, 21.37], [0.66, 1.45, 21.36], [2.78, 0.59, 19.93], [0.74, 14.48, 19.83], [1.8, 2.33, 19.76], [1.77, 10.15, 30.72], [0.8, 11.87, 30.45], [2.74, 13.66, 30.44], [0.66, 9.27, 29.04], [2.88, 11.04, 29.04], [4.03, 12.77, 29.05], [4.03, 10.16, 27.51], [2.88, 13.64, 27.5], [0.67, 11.89, 27.5], [2.93, 11.03, 25.96], [0.61, 9.28, 25.96], [1.77, 12.77, 25.94], [1.77, 10.15, 24.43], [0.62, 11.88, 24.42], [2.93, 13.65, 24.43], [0.68, 9.28, 22.84], [2.86, 11.03, 22.87], [4.03, 12.77, 22.9], [4.04, 10.14, 21.32], [2.87, 13.64, 21.4], [0.65, 11.9, 21.39], [2.77, 11.02, 19.92], [0.73, 9.29, 19.79], [1.81, 12.77, 19.78], [1.77, 4.93, 30.72], [0.8, 6.65, 30.45], [2.74, 8.44, 30.44], [0.66, 4.05, 29.04], [2.88, 5.81, 29.04], [4.03, 7.54, 29.05], [4.03, 4.93, 27.51], [2.88, 8.42, 27.5], [0.67, 6.67, 27.5], [2.93, 5.81, 25.96], [0.61, 4.05, 25.96], [1.77, 7.54, 25.94], [1.77, 4.93, 24.43], [0.62, 6.66, 24.41], [2.93, 8.42, 24.42], [0.68, 4.06, 22.84], [2.87, 5.8, 22.86], [4.03, 7.54, 22.88], [4.05, 4.92, 21.29], [2.86, 8.41, 21.38], [0.65, 6.68, 21.37], [2.8, 5.82, 19.88], [0.78, 4.07, 19.78], [1.79, 7.56, 19.76]], "relaxed_positions_A": [[4.52, 2.62, 7.68], [2.25, 3.92, 9.28], [2.26, 1.3, 11.82], [4.51, 2.62, 13.46], [2.04, 1.31, 15.82], [4.35, 1.95, 17.91], [2.26, 6.53, 7.68], [4.52, 7.84, 9.28], [4.52, 5.22, 11.82], [2.26, 6.55, 13.45], [2.32, 4.49, 17.23], [0.1, 6.57, 17.9], [4.52, 10.45, 7.68], [2.25, 11.76, 9.28], [2.26, 9.14, 11.82], [0.01, 10.47, 13.49], [2.74, 9.2, 17.58], [0.24, 11.89, 17.97], [2.26, 14.37, 7.68], [4.52, 0.01, 9.28], [4.52, 13.06, 11.82], [2.26, 14.37, 13.46], [2.45, 11.58, 15.64], [2.8, 14.57, 17.61], [1.78, 15.38, 30.75], [0.81, 1.42, 30.48], [2.74, 3.21, 30.47], [0.67, 14.49, 29.07], [2.89, 0.59, 29.07], [4.04, 2.32, 29.08], [4.04, 15.38, 27.54], [2.88, 3.2, 27.53], [0.67, 1.44, 27.53], [2.94, 0.58, 25.99], [0.62, 14.5, 25.99], [1.78, 2.32, 25.97], [1.78, 15.38, 24.46], [0.62, 1.43, 24.46], [2.93, 3.21, 24.45], [0.68, 14.5, 22.88], [2.87, 0.59, 22.88], [4.04, 2.32, 22.91], [4.06, 15.36, 21.32], [2.88, 3.22, 21.41], [0.66, 1.44, 21.41], [2.79, 0.6, 19.94], [0.76, 14.48, 19.84], [1.79, 2.32, 19.77], [1.78, 10.16, 30.75], [0.81, 11.87, 30.48], [2.74, 13.66, 30.47], [0.67, 9.27, 29.07], [2.89, 11.04, 29.07], [4.04, 12.77, 29.08], [4.04, 10.16, 27.54], [2.88, 13.65, 27.53], [0.67, 11.89, 27.53], [2.94, 11.03, 25.99], [0.62, 9.28, 25.99], [1.78, 12.77, 25.97], [1.78, 10.16, 24.46], [0.62, 11.88, 24.46], [2.93, 13.66, 24.46], [0.68, 9.28, 22.88], [2.87, 11.03, 22.87], [4.04, 12.77, 22.91], [4.06, 10.13, 21.32], [2.88, 13.65, 21.42], [0.66, 11.89, 21.41], [2.78, 11.02, 19.92], [0.75, 9.25, 19.82], [1.82, 12.76, 19.75], [1.78, 4.93, 30.75], [0.81, 6.65, 30.48], [2.74, 8.44, 30.47], [0.67, 4.05, 29.07], [2.89, 5.82, 29.07], [4.04, 7.54, 29.08], [4.04, 4.93, 27.54], [2.88, 8.42, 27.53], [0.67, 6.67, 27.53], [2.94, 5.81, 25.99], [0.62, 4.06, 25.99], [1.78, 7.54, 25.97], [1.78, 4.93, 24.46], [0.63, 6.66, 24.45], [2.93, 8.43, 24.45], [0.68, 4.05, 22.87], [2.88, 5.81, 22.88], [4.04, 7.54, 22.92], [4.08, 4.92, 21.3], [2.88, 8.42, 21.43], [0.67, 6.68, 21.41], [2.81, 5.81, 19.92], [0.79, 4.05, 19.8], [1.82, 7.55, 19.77]], "largest_force_eV_per_A": 0.038}, "notes_on_the_results": {"warnings": ["Bi has few states at its Fermi level, which its faces, strain or doping can therefore move, and it's calculated without spin–orbit coupling.", "The joined cell has rearranged, moving an atom of Bi in Bi by 3.8 Å, and another search could end elsewhere."]}, "run_times": ["structure search with the learned potential PET-MAD and D3 (96 atoms): 223 s on 16 vCPUs (AMD EPYC).", "r²SCAN+rVV10 relaxation of a slab in our DFT code, 5 runs (24 to 96 atoms): 28 to 1,326 s each on 16 vCPUs (AMD EPYC, Intel Xeon).", "r²SCAN+rVV10 single point of a slab in our DFT code, 2 runs (96 atoms): 226 to 240 s each on 60 vCPUs (AMD EPYC, Intel Xeon).", "r²SCAN+rVV10 single point of a slab in our DFT code, 3 runs (24 to 72 atoms): 97 to 242 s each on 16 vCPUs (Intel Xeon)."]}